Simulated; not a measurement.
{"material": "amorphous SiO₂/largely crystalline HfO₂ with an oxide layer of 50% Dy and 50% Nd", "family": "dipole layers between amorphous silica and largely crystalline hafnia", "design": {"dopant": "Dy", "codopant": "Nd", "share": 50}, "added_cations_1e14_per_cm2": {"Dy": 3.63, "Nd": 3.63}, "method": "Learned potentials made this structure. NEP89 quenched the two films, and PET-MAD relaxed them, and then, with every mass set to 25 u, melted the middle of the stack at 5000 K, held it at 3200 K for 4.5 ps, cooled it to 1400 K in 9 ps and then to 100 K, and relaxed it. r²SCAN in our DFT code at 500 eV (PAW, Γ point, dipole correction) then relaxed it for up to 12 steps, towards 0.12 eV/Å. Atoms tagged 0 stayed where the potentials put them, and those tagged 2 moved as one body. The undoped stacks' and crystalline oxides' values were calculated beforehand in our DFT code, with the same PAW files. A threshold shift is the vacuum step of a blank, which is the same stack with a layer of HfO₂, less this stack's. The learned potential is poor for open 4f shells, so it melted Y in place of Dy, and only the DFT relaxation tells the two apart. There Dy is trivalent, with its 4f electrons held in the core, so their levels are left out of the gap. The learned potential is poor for open 4f shells, so it melted La in place of Nd, and only the DFT relaxation tells the two apart. There Nd is trivalent, with its 4f electrons held in the core, so their levels are left out of the gap.", "check_against_measurements": "This method missed its check: for six elements, differences between mean shifts were 0.32 V off, where 0.25 was allowed and predicting no change gives 0.44. That supports a large change's direction, and not its size. The other quantities are unchecked. Measured with Dy alone, in other stacks: about −0.25 V from a 1 nm cap, of which an unknown share reached the interface (Van Elshocht et al., Journal of Vacuum Science and Technology B 27, 209, 2009). No measured shift was compared for Nd.", "limits": "There is no silicon channel, gate metal or fixed charge, and the layer was put at the interface by hand. The potentials have no explicit long-range electrostatics. PET-MAD's energies favour large dipoles more than r²SCAN's do, so it probably exaggerates differences between layers. The slab's free faces can set its gap. The melt's height is fixed by an assumed volume for each oxide, which the added thickness mostly repeats.", "note": "This is one small glass. Its step scatters from glass to glass by 0.6 to 1.2 V, depending on the layer, so only the mean of many is a prediction. A state's shares are as our DFT code divides it among the atoms, and another division would give other shares.", "caution": "Some of these results are doubtful; see the notes after them.", "zero_of_the_shifts": "The blank only adds HfO₂ to HfO₂, which should shift nothing, yet its vacuum step lies 0.26 ± 0.05 V from that of the stack with no layer, for an unknown cause. So the zero of these shifts is unsure by about that much, and those from the blank were mostly more negative than the measured ones.", "threshold_shift_of_all_cells_V": {"mean": -0.592, "standard_error": 0.069, "cells": 128, "mean_from_the_stack_with_no_layer": -0.327}, "r2SCAN": {"vacuum_step_hafnia_less_silica_eV": -0.743, "slab_gap_eV": 4.415, "highest_filled_state_shares": {"Si": 0.01, "O": 0.95, "Hf": 0.01, "Nd": 0.02, "Dy": 0.01}, "lowest_empty_state_shares": {"Si": 0.0, "O": 0.39, "Hf": 0.61, "Nd": 0.0, "Dy": 0.0}, "threshold_shift_V": -1.099, "largest_force_left_eV_per_angstrom": 0.07, "dopants": {"Dy": {"effective_coordination_number": 5.6, "oxygen_bond_angstrom": 2.273, "share_of_its_oxygens_on_Si": 0.35, "share_of_its_oxygens_on_Hf": 0.75}, "Nd": {"effective_coordination_number": 5.08, "oxygen_bond_angstrom": 2.37, "share_of_its_oxygens_on_Si": 0.67, "share_of_its_oxygens_on_Hf": 0.39}}, "Si_O_Si_bridges": 41, "oxygens_on_one_Si": 14, "O_O_bonds": 0}, "structure_from_the_learned_potentials": {"cell_angstrom": [10.5, 10.5, 29.0], "elements": "Si O O O O Si Si O O O Si O Si O O Si Si O Si Si O O O O O O O Si O O Si O O O O O O O Si O Si Si O O Si O Si O O O O Si O O O O Si O O O Si O O Si O O Si O O Si Si Si O O O O Hf O O Hf Hf O O O O O Hf O O O O O Hf O O O Hf O O O O O O Hf O O Hf Hf Hf O O O O O Hf O O Hf Hf Hf O O Hf O O Hf O O O O Hf Hf O O Hf O Hf O Hf Hf O Hf Hf O Nd O O O O O Dy O O O O Nd Dy Nd O Dy O Dy O Nd", "tags": "11111010010010001101010101001101001111001001101010010010000111100101101111211121121112111212112221221111212212122111111222222121212211222212222211111111111111111111", "positions_angstrom": [[6.158, 6.14, 13.076], [8.714, 8.838, 9.654], [3.651, 8.108, 11.916], [9.826, 7.98, 13.526], [3.669, 7.496, 16.442], [1.683, 9.349, 5.934], [9.053, 7.221, 9.501], [3.358, 4.165, 8.53], [4.925, 0.256, 5.692], [10.259, 5.36, 14.788], [9.61, 0.079, 6.118], [5.833, 0.377, 8.158], [0.547, 2.394, 15.167], [0.012, 7.313, 8.81], [5.95, 8.423, 5.362], [5.747, 9.278, 8.428], [7.526, 2.216, 9.951], [3.401, 3.883, 11.455], [7.364, 8.308, 6.206], [4.616, 2.827, 10.876], [2.105, 6.207, 7.778], [10.127, 2.86, 16.376], [8.967, 1.576, 5.94], [4.909, 9.788, 13.88], [4.511, 8.769, 7.483], [5.309, 8.738, 9.937], [7.072, 8.589, 7.79], [4.584, 9.181, 5.889], [7.427, 0.577, 10.365], [7.488, 0.695, 13.732], [1.116, 0.447, 8.239], [3.645, 1.917, 9.872], [8.209, 4.13, 6.631], [3.106, 8.949, 5.211], [7.993, 9.022, 12.058], [0.94, 4.554, 12.528], [5.985, 2.927, 9.958], [9.863, 0.219, 11.418], [8.014, 2.541, 6.862], [8.266, 6.064, 8.531], [8.709, 7.582, 12.457], [0.682, 6.831, 7.406], [0.907, 7.991, 6.328], [10.096, 1.897, 13.96], [8.521, 9.96, 10.825], [1.533, 2.036, 8.224], [2.984, 1.03, 16.152], [8.243, 2.182, 8.434], [1.494, 4.942, 10.066], [2.145, 10.183, 7.246], [6.48, 2.259, 6.455], [0.93, 0.74, 11.219], [10.131, 0.107, 7.676], [10.202, 5.732, 6.75], [7.303, 9.74, 16.119], [7.892, 6.78, 6.037], [8.597, 5.654, 6.981], [3.987, 2.076, 7.264], [8.492, 9.428, 5.799], [9.053, 6.762, 11.071], [1.695, 3.882, 11.289], [3.78, 6.468, 9.777], [8.334, 2.919, 11.116], [5.31, 1.259, 6.896], [0.48, 10.253, 5.24], [1.097, 2.385, 11.069], [3.064, 2.584, 8.462], [1.303, 0.024, 9.779], [5.758, 6.635, 11.562], [2.675, 5.5, 9.097], [4.577, 7.433, 10.797], [1.149, 5.037, 14.086], [0.309, 10.256, 20.128], [5.579, 5.218, 18.219], [2.065, 9.023, 21.975], [5.453, 10.309, 18.082], [7.306, 9.273, 18.239], [6.748, 2.468, 15.51], [9.063, 9.023, 21.974], [3.902, 8.942, 17.896], [2.078, 6.215, 19.683], [3.815, 8.697, 23.788], [3.662, 7.505, 19.355], [0.217, 5.165, 20.155], [5.718, 2.616, 18.392], [2.061, 1.05, 21.774], [5.304, 6.232, 16.42], [0.534, 7.463, 19.181], [3.895, 5.069, 20.145], [5.564, 3.771, 21.974], [7.284, 0.18, 19.978], [9.065, 3.775, 21.977], [5.687, 6.572, 19.707], [8.817, 7.875, 17.943], [3.814, 1.004, 23.728], [0.313, 6.256, 23.738], [3.816, 10.136, 22.257], [5.811, 7.765, 17.826], [7.314, 6.255, 23.733], [2.065, 3.775, 21.972], [0.023, 8.679, 16.132], [9.102, 10.443, 18.099], [7.158, 5.663, 15.96], [5.369, 1.128, 19.663], [0.317, 3.445, 23.787], [3.85, 10.272, 20.109], [5.564, 7.55, 23.364], [0.313, 10.138, 22.258], [6.106, 0.518, 15.113], [7.313, 3.445, 23.789], [4.312, 4.458, 16.324], [0.313, 8.698, 23.787], [9.062, 1.051, 21.777], [3.662, 2.346, 19.894], [3.98, 3.781, 18.412], [2.89, 1.854, 17.578], [0.569, 2.184, 19.528], [9.237, 1.192, 19.686], [8.972, 6.471, 19.567], [9.063, 7.551, 23.364], [9.065, 6.302, 21.78], [3.816, 6.255, 23.736], [5.564, 2.299, 23.363], [5.562, 1.05, 21.777], [0.314, 1.005, 23.73], [2.136, 0.94, 19.59], [7.312, 8.696, 23.788], [2.164, 4.822, 18.229], [5.562, 6.298, 21.78], [9.096, 5.356, 17.85], [9.064, 2.3, 23.363], [2.063, 7.552, 23.368], [4.995, 2.099, 12.255], [7.345, 5.302, 20.139], [0.314, 4.89, 22.265], [5.565, 9.021, 21.972], [3.815, 4.888, 22.262], [7.315, 1.004, 23.734], [0.134, 9.083, 18.07], [7.315, 4.887, 22.262], [2.063, 6.302, 21.783], [2.064, 2.3, 23.36], [7.315, 10.138, 22.26], [3.814, 3.446, 23.788], [8.029, 2.96, 13.388], [7.658, 6.708, 13.343], [6.154, 4.541, 13.126], [2.03, 9.824, 18.247], [1.461, 1.067, 15.517], [7.286, 7.866, 19.878], [3.381, 8.091, 14.37], [2.41, 6.014, 14.164], [8.602, 2.781, 18.789], [5.137, 6.658, 14.258], [1.656, 3.554, 14.738], [4.231, 10.404, 11.862], [9.092, 6.73, 15.934], [9.491, 10.099, 14.492], [1.941, 0.197, 12.326], [0.138, 3.842, 18.242], [4.131, 1.683, 15.196], [7.308, 3.72, 17.311], [3.46, 9.977, 16.131], [4.162, 3.752, 14.18]]}, "structure_after_r2SCAN": {"cell_angstrom": [10.5, 10.5, 29.0], "elements": "Si O O O O Si Si O O O Si O Si O O Si Si O Si Si O O O O O O O Si O O Si O O O O O O O Si O Si Si O O Si O Si O O O O Si O O O O Si O O O Si O O Si O O Si O O Si Si Si O O O O Hf O O Hf Hf O O O O O Hf O O O O O Hf O O O Hf O O O O O O Hf O O Hf Hf Hf O O O O O Hf O O Hf Hf Hf O O Hf O O Hf O O O O Hf Hf O O Hf O Hf O Hf Hf O Hf Hf O Nd O O O O O Dy O O O O Nd Dy Nd O Dy O Dy O Nd", "tags": "11111010010010001101010101001101001111001001101010010010000111100101101111211121121112111212112221221111212212122111111222222121212211222212222211111111111111111111", "positions_angstrom": [[6.266, 5.985, 12.917], [8.702, 8.81, 9.647], [3.704, 8.026, 11.894], [9.866, 7.86, 13.512], [3.857, 7.307, 16.306], [1.683, 9.349, 5.934], [9.06, 7.207, 9.487], [3.358, 4.165, 8.53], [4.925, 0.256, 5.692], [10.546, 5.239, 14.845], [9.61, 0.079, 6.118], [5.833, 0.377, 8.158], [0.763, 2.202, 14.909], [0.012, 7.313, 8.81], [5.95, 8.423, 5.362], [5.747, 9.278, 8.428], [7.555, 2.182, 9.957], [3.435, 3.822, 11.442], [7.364, 8.308, 6.206], [4.641, 2.755, 10.847], [2.105, 6.207, 7.778], [10.319, 2.614, 16.118], [8.967, 1.576, 5.94], [5.106, 9.667, 13.703], [4.511, 8.769, 7.483], [5.315, 8.74, 9.939], [7.072, 8.589, 7.79], [4.584, 9.181, 5.889], [7.461, 0.54, 10.358], [7.664, 0.66, 13.51], [1.116, 0.447, 8.239], [3.66, 1.875, 9.841], [8.209, 4.13, 6.631], [3.106, 8.949, 5.211], [8.047, 8.936, 12.051], [0.954, 4.523, 12.486], [6.012, 2.881, 9.952], [9.908, 0.142, 11.408], [8.014, 2.541, 6.862], [8.266, 6.064, 8.531], [8.772, 7.5, 12.408], [0.682, 6.831, 7.406], [0.907, 7.991, 6.328], [10.302, 1.75, 13.699], [8.541, 9.92, 10.834], [1.533, 2.036, 8.224], [3.186, 0.832, 15.915], [8.243, 2.182, 8.434], [1.51, 4.916, 10.06], [2.145, 10.183, 7.246], [6.48, 2.259, 6.455], [0.96, 0.702, 11.211], [10.131, 0.107, 7.676], [10.202, 5.732, 6.75], [7.618, 9.589, 15.807], [7.892, 6.78, 6.037], [8.597, 5.654, 6.981], [3.987, 2.076, 7.264], [8.492, 9.428, 5.799], [9.142, 6.709, 11.029], [1.725, 3.839, 11.265], [3.802, 6.457, 9.741], [8.391, 2.882, 11.094], [5.31, 1.259, 6.896], [0.48, 10.253, 5.24], [1.133, 2.344, 11.042], [3.064, 2.584, 8.462], [1.321, -0.004, 9.761], [5.842, 6.558, 11.436], [2.675, 5.5, 9.097], [4.628, 7.386, 10.764], [1.359, 4.917, 14.025], [0.538, 10.083, 19.848], [5.799, 5.063, 17.99], [2.312, 8.826, 21.69], [5.718, 10.185, 17.748], [7.555, 9.122, 17.991], [6.959, 2.352, 15.337], [9.311, 8.826, 21.688], [4.148, 8.794, 17.7], [2.321, 6.029, 19.402], [4.063, 8.499, 23.502], [3.926, 7.323, 19.131], [0.463, 4.976, 19.871], [5.956, 2.471, 18.162], [2.308, 0.853, 21.488], [5.505, 6.068, 16.203], [0.791, 7.277, 18.9], [4.119, 4.872, 19.878], [5.811, 3.574, 21.688], [7.526, -0.007, 19.7], [9.312, 3.578, 21.692], [5.938, 6.424, 19.452], [9.072, 7.734, 17.707], [4.061, 0.807, 23.442], [0.56, 6.059, 23.453], [4.063, 9.938, 21.972], [6.064, 7.627, 17.567], [7.562, 6.058, 23.448], [2.313, 3.577, 21.687], [0.275, 8.61, 15.903], [9.338, 10.301, 17.821], [7.363, 5.519, 15.745], [5.618, 0.959, 19.382], [0.564, 3.248, 23.501], [4.121, 10.073, 19.795], [5.811, 7.353, 23.078], [0.561, 9.94, 21.973], [6.329, 0.398, 14.896], [7.56, 3.248, 23.503], [4.54, 4.284, 16.116], [0.561, 8.501, 23.501], [9.309, 0.854, 21.491], [3.905, 2.15, 19.641], [4.21, 3.608, 18.172], [3.1, 1.648, 17.338], [0.811, 2.009, 19.203], [9.481, 1.044, 19.406], [9.227, 6.288, 19.302], [9.311, 7.354, 23.079], [9.313, 6.105, 21.494], [4.063, 6.057, 23.45], [5.811, 2.102, 23.078], [5.809, 0.853, 21.492], [0.561, 0.807, 23.444], [2.371, 0.775, 19.315], [7.56, 8.499, 23.502], [2.398, 4.643, 17.952], [5.809, 6.101, 21.494], [9.31, 5.209, 17.598], [9.312, 2.102, 23.077], [2.311, 7.355, 23.082], [4.99, 1.966, 12.194], [7.59, 5.124, 19.853], [0.562, 4.692, 21.979], [5.812, 8.824, 21.686], [4.062, 4.691, 21.977], [7.562, 0.806, 23.449], [0.376, 8.932, 17.841], [7.562, 4.689, 21.976], [2.31, 6.105, 21.497], [2.312, 2.102, 23.074], [7.563, 9.94, 21.975], [4.061, 3.248, 23.502], [8.221, 2.877, 13.353], [7.763, 6.532, 13.222], [6.256, 4.386, 12.95], [2.271, 9.641, 18.019], [1.678, 0.881, 15.249], [7.535, 7.706, 19.621], [3.547, 7.978, 14.266], [2.653, 5.838, 14.031], [8.847, 2.645, 18.554], [5.28, 6.536, 14.099], [1.877, 3.378, 14.534], [4.218, 10.32, 11.79], [9.256, 6.676, 15.697], [9.617, 10.012, 14.388], [2.011, 0.139, 12.27], [0.364, 3.692, 17.928], [4.338, 1.512, 14.994], [7.52, 3.624, 17.127], [3.635, 9.774, 15.905], [4.312, 3.58, 14.017]]}, "notes_on_the_results": {"known_limit": "Where our DFT code holds a lanthanide's 4f shell in the core, it uses pslibrary's PAW files with an added f projector. That projector was set by agreement with VASP, so a repeat in VASP isn't wholly independent. "}, "run_times": ["melt and quench of 2 cells with the learned potential PET-MAD, 64 runs (164 atoms): 3,372 to 6,911 s each on 4 vCPUs (AMD EPYC).", "r²SCAN relaxation in our DFT code, 128 runs (164 atoms): 130 to 1,704 s each on 16 vCPUs (AMD EPYC, Intel Xeon).", "HSE06 single point in our DFT code, 4 runs (164 atoms): 450 to 790 s each on 16 vCPUs (AMD EPYC)."]}